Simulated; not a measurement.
{"material": "Hg₀.₃₇₅Zn₀.₆₂₅S/AlAs₀.₆₈₇₅P₀.₃₁₂₅ on GaAs(110)", "family": "junctions between semiconductors of different families", "design": {"substrate": "GaAs", "face": "110", "first": "Hg0.375Zn0.625S", "second": "AlAs0.6875P0.3125"}, "junction": "Hg₀.₃₇₅Zn₀.₆₂₅S/AlAs₀.₆₈₇₅P₀.₃₁₂₅ on GaAs(110)", "substrate": "GaAs", "face": "110", "method": "VASP. Each layer is strained to the substrate's lattice and relaxed in r²SCAN+rVV10. Its band edges are HSE06's, plus the shift that spin–orbit coupling gives the valence edge in r²SCAN. A superlattice of the two, relaxed in r²SCAN, lines them up. An alloy's conduction edge is the centre of its lowest unfolded valley. Its valence edge comes from the centre of its cell's three top levels, split again by the standard three-band formula, with its parents' calculated splitting under this strain and the cell's own strength of spin–orbit coupling.", "check_against_measurements": {"summary": "Against 14 measured junctions between families, the barrier for holes missed by 0.38 eV on average and by up to 0.75. Ten have germanium or its tin alloy as one side, six of them from one laboratory, and all ten steps came out too large in size. Only two join a III–V to a II–VI, and both came out about 0.2 eV too small. The other two, with silicon and copper chloride, came out 0.6 eV too small, and silicon-rich layers were left out of these rules after that was seen. Ten were measured on (001), where the offset depends on the interface's make-up, and all were calculated on (110). Barriers for electrons missed by 0.34 on average, their changes were no better than predicting none, and the gaps weren't scored.", "properties": {"barrier for holes": {"bar": "missed, with values 0.38 eV off on average against a bar of 0.34, though its error in a change is 0.17 where predicting no change has 0.49", "least_change_taken_as_resolved": "0.65 eV"}}, "failed": {"barrier for electrons": "an error in a change of 0.34 eV, against a bar of 0.17 and 0.33 for predicting no change"}}, "limits": "The atoms are at rest and the interfaces abrupt. Each layer is taken as coherent and uniform, whether or not it could be grown so. This method's gaps are mostly too small, by up to about 0.3 eV in cubic III–V compounds, 0.5 in cubic II–VI ones and 0.9 in ZnO, so it can close a narrow gap that is really open. Real interfaces between families mix and dope each other, which is left out. Against the centre of the top levels in cells of 256 atoms, in r²SCAN without spin–orbit coupling, an alloy's valence edge was mostly within 0.04 eV, but up to 0.12 too low in alloys of very unlike anions, whose highest, partly localised level lay up to 0.18 above it. The small cell also mixes the valleys, so the conduction edge can lie 0.3 eV above the cell's lowest level, and is then uncertain by about 0.1.", "definition": "A barrier is the step in energy that a carrier meets in passing from the first layer into the second, as the mean of the superlattice's two interfaces. For electrons it is the second layer's conduction edge less the first's, and for holes the first layer's valence edge less the second's.", "barriers_eV": {"HSE06": {"electrons": 0.729, "holes": -0.497}, "HSE06 with spin–orbit coupling": {"electrons": 0.729, "holes": -0.543}}, "alignment_as_calculated": "of type II, with electrons in the first layer and holes in the second, whose edges lie 1.25 eV apart, though its smaller barrier is near enough to zero for the method's error to change the type", "first_layer": {"material": "Hg0.375Zn0.625S", "cell": "one special quasirandom structure of 32 atoms", "unstrained_a_by_Vegards_law_A": 5.573, "mean_strain_in_plane_percent": 1.4, "strain_along_growth_axis_percent": -1.69, "mean_tensile_stress_in_plane_GPa": 1.7, "mean_bond_lengths_A": {"Hg–S": 2.551, "Zn–S": 2.354}, "band_gap_eV": {"HSE06": 1.805, "HSE06 with spin–orbit coupling": 1.797}, "HSE06_valleys_above_conduction_edge_eV": {"Γ": [0.0], "L": [1.43, 1.43, 1.66, 1.63], "X": [2.26, 2.26, 2.2], "Δ": [2.34, 2.34, 2.29]}, "splitting_of_top_two_valence_bands_from_its_parents_under_this_strain_eV": 0.094, "small_cells_own_highest_level_above_the_valence_edge_eV": 0.083, "structure_before_relaxing": {"cell_A": [[7.992, 0.0, 0.0], [0.0, 11.302, 0.0], [0.0, 0.0, 7.816]], "symbols": ["Hg", "S", "Hg", "S", "Zn", "S", "Hg", "S", "Hg", "S", "Zn", "S", "Hg", "S", "Zn", "S", "Zn", "S", "Zn", "S", "Zn", "S", "Zn", "S", "Hg", "S", "Zn", "S", "Zn", "S", "Zn", "S"], "positions_A": [[0.0, 0.0, 0.977], [0.0, 1.413, 2.931], [1.998, 2.826, 2.931], [1.998, 4.238, 0.977], [0.0, 0.0, 4.885], [0.0, 1.413, 6.839], [1.998, 2.826, 6.839], [1.998, 4.238, 4.885], [0.0, 5.651, 0.977], [0.0, 7.064, 2.931], [1.998, 8.476, 2.931], [1.998, 9.889, 0.977], [0.0, 5.651, 4.885], [0.0, 7.064, 6.839], [1.998, 8.476, 6.839], [1.998, 9.889, 4.885], [3.996, 0.0, 0.977], [3.996, 1.413, 2.931], [5.994, 2.826, 2.931], [5.994, 4.238, 0.977], [3.996, 0.0, 4.885], [3.996, 1.413, 6.839], [5.994, 2.826, 6.839], [5.994, 4.238, 4.885], [3.996, 5.651, 0.977], [3.996, 7.064, 2.931], [5.994, 8.476, 2.931], [5.994, 9.889, 0.977], [3.996, 5.651, 4.885], [3.996, 7.064, 6.839], [5.994, 8.476, 6.839], [5.994, 9.889, 4.885]]}, "structure_after_relaxing": {"cell_A": [[7.992, 0.0, 0.0], [0.0, 11.302, 0.0], [0.0, 0.0, 7.748]], "symbols": ["Hg", "S", "Hg", "S", "Zn", "S", "Hg", "S", "Hg", "S", "Zn", "S", "Hg", "S", "Zn", "S", "Zn", "S", "Zn", "S", "Zn", "S", "Zn", "S", "Hg", "S", "Zn", "S", "Zn", "S", "Zn", "S"], "positions_A": [[-0.013, -0.116, 0.968], [-0.125, 1.391, 3.034], [2.06, 2.683, 2.956], [1.989, 4.257, 0.969], [-0.035, -0.074, 4.843], [-0.125, 1.391, 6.651], [2.06, 2.683, 6.73], [2.121, 4.413, 4.843], [-0.088, 5.703, 0.968], [-0.003, 7.357, 2.916], [2.035, 8.545, 2.95], [2.148, 9.828, 0.969], [-0.097, 5.646, 4.843], [-0.003, 7.357, 6.769], [2.035, 8.545, 6.736], [1.999, 9.975, 4.843], [4.041, -0.084, 0.969], [4.138, 1.237, 2.91], [5.956, 2.746, 2.94], [5.971, 4.021, 0.969], [4.033, -0.097, 4.843], [4.138, 1.237, 6.776], [5.956, 2.746, 6.746], [5.822, 4.164, 4.843], [4.04, 5.744, 0.968], [4.016, 7.223, 3.042], [5.969, 8.537, 2.949], [5.859, 9.769, 0.969], [4.024, 5.726, 4.843], [4.016, 7.223, 6.643], [5.969, 8.537, 6.737], [6.0, 9.912, 4.843]]}}, "second_layer": {"material": "AlAs0.6875P0.3125", "cell": "one special quasirandom structure of 32 atoms", "unstrained_a_by_Vegards_law_A": 5.602, "mean_strain_in_plane_percent": 0.87, "strain_along_growth_axis_percent": -0.52, "mean_tensile_stress_in_plane_GPa": 1.5, "mean_bond_lengths_A": {"Al–As": 2.455, "Al–P": 2.395}, "band_gap_eV": {"HSE06": 2.037, "HSE06 with spin–orbit coupling": 1.983}, "HSE06_valleys_above_conduction_edge_eV": {"X": [0.0, 0.0, 0.02], "Δ": [0.15, 0.15, 0.17], "L": [0.85, 0.85, 0.98, 0.98], "Γ": [1.01]}, "splitting_of_top_two_valence_bands_from_its_parents_under_this_strain_eV": 0.076, "small_cells_own_highest_level_above_the_valence_edge_eV": 0.009, "structure_before_relaxing": {"cell_A": [[7.992, 0.0, 0.0], [0.0, 11.302, 0.0], [0.0, 0.0, 7.881]], "symbols": ["Al", "As", "Al", "As", "Al", "P", "Al", "As", "Al", "As", "Al", "As", "Al", "As", "Al", "P", "Al", "As", "Al", "As", "Al", "As", "Al", "As", "Al", "As", "Al", "P", "Al", "P", "Al", "P"], "positions_A": [[0.0, 0.0, 0.985], [0.0, 1.413, 2.955], [1.998, 2.826, 2.955], [1.998, 4.238, 0.985], [0.0, 0.0, 4.926], [0.0, 1.413, 6.896], [1.998, 2.826, 6.896], [1.998, 4.238, 4.926], [0.0, 5.651, 0.985], [0.0, 7.064, 2.955], [1.998, 8.476, 2.955], [1.998, 9.889, 0.985], [0.0, 5.651, 4.926], [0.0, 7.064, 6.896], [1.998, 8.476, 6.896], [1.998, 9.889, 4.926], [3.996, 0.0, 0.985], [3.996, 1.413, 2.955], [5.994, 2.826, 2.955], [5.994, 4.238, 0.985], [3.996, 0.0, 4.926], [3.996, 1.413, 6.896], [5.994, 2.826, 6.896], [5.994, 4.238, 4.926], [3.996, 5.651, 0.985], [3.996, 7.064, 2.955], [5.994, 8.476, 2.955], [5.994, 9.889, 0.985], [3.996, 5.651, 4.926], [3.996, 7.064, 6.896], [5.994, 8.476, 6.896], [5.994, 9.889, 4.926]]}, "structure_after_relaxing": {"cell_A": [[7.992, 0.0, 0.0], [0.0, 11.302, 0.0], [0.0, 0.0, 7.881]], "symbols": ["Al", "As", "Al", "As", "Al", "P", "Al", "As", "Al", "As", "Al", "As", "Al", "As", "Al", "P", "Al", "As", "Al", "As", "Al", "As", "Al", "As", "Al", "As", "Al", "P", "Al", "P", "Al", "P"], "positions_A": [[-0.043, -0.017, 0.938], [-0.007, 1.38, 2.963], [2.002, 2.808, 2.955], [2.0, 4.244, 0.97], [-0.003, -0.052, 4.973], [-0.008, 1.379, 6.888], [1.954, 2.762, 6.896], [2.0, 4.243, 4.941], [0.0, 5.666, 0.983], [-0.008, 7.106, 2.962], [1.994, 8.518, 2.999], [1.996, 9.896, 0.971], [-0.006, 5.657, 4.928], [-0.007, 7.108, 6.89], [2.04, 8.474, 6.856], [1.997, 9.896, 4.942], [4.039, -0.043, 0.982], [4.002, 1.382, 2.964], [5.989, 2.817, 2.962], [5.992, 4.244, 0.969], [3.998, -0.078, 4.93], [4.002, 1.386, 6.888], [6.037, 2.771, 6.889], [5.991, 4.244, 4.941], [3.996, 5.695, 0.936], [4.004, 7.104, 2.961], [5.998, 8.553, 2.958], [5.995, 9.892, 0.97], [4.003, 5.686, 4.974], [4.004, 7.106, 6.889], [5.953, 8.509, 6.893], [5.994, 9.894, 4.94]]}}, "superlattice_before_relaxing": {"cell_A": [[7.992, 0.0, 0.0], [0.0, 11.302, 0.0], [0.0, 0.0, 31.26]], "symbols": ["Hg", "S", "Hg", "S", "Zn", "S", "Hg", "S", "Hg", "S", "Zn", "S", "Hg", "S", "Zn", "S", "Zn", "S", "Zn", "S", "Zn", "S", "Zn", "S", "Hg", "S", "Zn", "S", "Zn", "S", "Zn", "S", "Hg", "S", "Hg", "S", "Zn", "S", "Hg", "S", "Hg", "S", "Zn", "S", "Hg", "S", "Zn", "S", "Zn", "S", "Zn", "S", "Zn", "S", "Zn", "S", "Hg", "S", "Zn", "S", "Zn", "S", "Zn", "S", "Al", "As", "Al", "As", "Al", "P", "Al", "As", "Al", "As", "Al", "As", "Al", "As", "Al", "P", "Al", "As", "Al", "As", "Al", "As", "Al", "As", "Al", "As", "Al", "P", "Al", "P", "Al", "P", "Al", "As", "Al", "As", "Al", "P", "Al", "As", "Al", "As", "Al", "As", "Al", "As", "Al", "P", "Al", "As", "Al", "As", "Al", "As", "Al", "As", "Al", "As", "Al", "P", "Al", "P", "Al", "P"], "positions_A": [[7.978, 11.186, 0.968], [7.866, 1.391, 3.034], [2.06, 2.683, 2.956], [1.989, 4.257, 0.969], [7.957, 11.228, 4.843], [7.866, 1.391, 6.651], [2.06, 2.683, 6.73], [2.121, 4.413, 4.843], [7.903, 5.703, 0.968], [7.989, 7.357, 2.916], [2.035, 8.545, 2.95], [2.148, 9.828, 0.969], [7.894, 5.646, 4.843], [7.989, 7.357, 6.769], [2.035, 8.545, 6.736], [1.999, 9.975, 4.843], [4.041, 11.218, 0.969], [4.138, 1.237, 2.91], [5.956, 2.746, 2.94], [5.971, 4.021, 0.969], [4.033, 11.205, 4.843], [4.138, 1.237, 6.776], [5.956, 2.746, 6.746], [5.822, 4.164, 4.843], [4.04, 5.744, 0.968], [4.016, 7.223, 3.042], [5.969, 8.537, 2.949], [5.859, 9.769, 0.969], [4.024, 5.726, 4.843], [4.016, 7.223, 6.643], [5.969, 8.537, 6.737], [6.0, 9.912, 4.843], [7.978, 11.186, 8.717], [7.866, 1.391, 10.783], [2.06, 2.683, 10.704], [1.989, 4.257, 8.717], [7.957, 11.228, 12.591], [7.866, 1.391, 14.4], [2.06, 2.683, 14.478], [2.121, 4.413, 12.591], [7.903, 5.703, 8.717], [7.989, 7.357, 10.665], [2.035, 8.545, 10.698], [2.148, 9.828, 8.717], [7.894, 5.646, 12.591], [7.989, 7.357, 14.518], [2.035, 8.545, 14.484], [1.999, 9.975, 12.591], [4.041, 11.218, 8.717], [4.138, 1.237, 10.659], [5.956, 2.746, 10.688], [5.971, 4.021, 8.717], [4.033, 11.205, 12.592], [4.138, 1.237, 14.525], [5.956, 2.746, 14.494], [5.822, 4.164, 12.591], [4.04, 5.744, 8.717], [4.016, 7.223, 10.791], [5.969, 8.537, 10.697], [5.859, 9.769, 8.717], [4.024, 5.726, 12.591], [4.016, 7.223, 14.392], [5.969, 8.537, 14.486], [6.0, 9.912, 12.591], [7.949, 11.285, 16.435], [7.985, 1.38, 18.46], [2.002, 2.808, 18.452], [2.0, 4.244, 16.467], [7.989, 11.25, 20.47], [7.984, 1.379, 22.385], [1.954, 2.762, 22.393], [2.0, 4.243, 20.438], [0.0, 5.666, 16.48], [7.983, 7.106, 18.459], [1.994, 8.518, 18.496], [1.996, 9.896, 16.468], [7.986, 5.657, 20.425], [7.985, 7.108, 22.387], [2.04, 8.474, 22.353], [1.997, 9.896, 20.439], [4.039, 11.259, 16.479], [4.002, 1.382, 18.461], [5.989, 2.817, 18.459], [5.992, 4.244, 16.466], [3.998, 11.224, 20.427], [4.002, 1.386, 22.385], [6.037, 2.771, 22.386], [5.991, 4.244, 20.438], [3.996, 5.695, 16.433], [4.004, 7.104, 18.458], [5.998, 8.553, 18.455], [5.995, 9.892, 16.467], [4.003, 5.686, 20.471], [4.004, 7.106, 22.386], [5.953, 8.509, 22.39], [5.994, 9.894, 20.437], [7.949, 11.285, 24.316], [7.985, 1.38, 26.342], [2.002, 2.808, 26.333], [2.0, 4.244, 24.348], [7.989, 11.25, 28.351], [7.984, 1.379, 30.266], [1.954, 2.762, 30.275], [2.0, 4.243, 28.319], [0.0, 5.666, 24.361], [7.983, 7.106, 26.34], [1.994, 8.518, 26.377], [1.996, 9.896, 24.35], [7.986, 5.657, 28.307], [7.985, 7.108, 30.268], [2.04, 8.474, 30.234], [1.997, 9.896, 28.32], [4.039, 11.259, 24.361], [4.002, 1.382, 26.343], [5.989, 2.817, 26.34], [5.992, 4.244, 24.348], [3.998, 11.224, 28.308], [4.002, 1.386, 30.266], [6.037, 2.771, 30.268], [5.991, 4.244, 28.319], [3.996, 5.695, 24.314], [4.004, 7.104, 26.34], [5.998, 8.553, 26.336], [5.995, 9.892, 24.349], [4.003, 5.686, 28.352], [4.004, 7.106, 30.267], [5.953, 8.509, 30.271], [5.994, 9.894, 28.319]]}, "superlattice_after_relaxing": {"cell_A": [[7.992, 0.0, 0.0], [0.0, 11.302, 0.0], [0.0, 0.0, 31.26]], "symbols": ["Hg", "S", "Hg", "S", "Zn", "S", "Hg", "S", "Hg", "S", "Zn", "S", "Hg", "S", "Zn", "S", "Zn", "S", "Zn", "S", "Zn", "S", "Zn", "S", "Hg", "S", "Zn", "S", "Zn", "S", "Zn", "S", "Hg", "S", "Hg", "S", "Zn", "S", "Hg", "S", "Hg", "S", "Zn", "S", "Hg", "S", "Zn", "S", "Zn", "S", "Zn", "S", "Zn", "S", "Zn", "S", "Hg", "S", "Zn", "S", "Zn", "S", "Zn", "S", "Al", "As", "Al", "As", "Al", "P", "Al", "As", "Al", "As", "Al", "As", "Al", "As", "Al", "P", "Al", "As", "Al", "As", "Al", "As", "Al", "As", "Al", "As", "Al", "P", "Al", "P", "Al", "P", "Al", "As", "Al", "As", "Al", "P", "Al", "As", "Al", "As", "Al", "As", "Al", "As", "Al", "P", "Al", "As", "Al", "As", "Al", "As", "Al", "As", "Al", "As", "Al", "P", "Al", "P", "Al", "P"], "positions_A": [[7.988, 11.344, 0.739], [7.859, 1.218, 3.049], [2.049, 2.511, 2.915], [2.0, 4.082, 0.889], [7.953, 11.058, 4.852], [7.866, 1.221, 6.672], [2.049, 2.551, 6.712], [2.121, 4.248, 4.798], [7.928, 5.695, 0.78], [7.99, 7.188, 2.914], [2.028, 8.372, 2.975], [2.115, 9.74, 1.001], [7.896, 5.494, 4.837], [7.989, 7.188, 6.789], [2.032, 8.383, 6.745], [2.0, 9.81, 4.855], [4.023, 11.181, 0.953], [4.14, 1.085, 2.968], [5.959, 2.582, 2.989], [5.977, 3.958, 1.065], [4.033, 11.046, 4.883], [4.129, 1.087, 6.803], [5.957, 2.587, 6.755], [5.822, 4.014, 4.868], [4.026, 5.77, 0.751], [4.011, 7.054, 3.018], [5.97, 8.368, 2.928], [5.893, 9.714, 0.95], [4.022, 5.58, 4.834], [4.01, 7.051, 6.665], [5.967, 8.369, 6.746], [5.993, 9.737, 4.84], [7.975, 11.042, 8.761], [7.866, 1.228, 10.852], [2.063, 2.529, 10.739], [1.982, 4.09, 8.734], [7.957, 11.078, 12.674], [7.868, 1.262, 14.514], [2.021, 2.795, 14.782], [2.135, 4.253, 12.616], [7.905, 5.561, 8.758], [7.99, 7.212, 10.717], [2.035, 8.407, 10.719], [2.143, 9.667, 8.728], [7.919, 5.482, 12.62], [7.978, 7.164, 14.625], [2.02, 8.476, 14.567], [2.0, 9.818, 12.607], [4.037, 11.053, 8.729], [4.139, 1.074, 10.669], [5.956, 2.586, 10.679], [5.973, 3.868, 8.723], [4.032, 11.064, 12.608], [4.11, 1.222, 14.475], [5.965, 2.74, 14.514], [5.829, 4.037, 12.541], [4.027, 5.592, 8.766], [4.015, 7.081, 10.85], [5.97, 8.397, 10.739], [5.859, 9.604, 8.738], [4.023, 5.587, 12.648], [4.019, 7.069, 14.538], [5.977, 8.518, 14.669], [5.996, 9.749, 12.655], [7.93, 11.326, 16.452], [7.984, 1.507, 18.421], [1.999, 2.93, 18.495], [1.99, 4.5, 16.639], [7.992, 11.388, 20.442], [7.986, 1.511, 22.357], [1.956, 2.888, 22.41], [2.001, 4.366, 20.471], [-0.057, 5.816, 16.472], [7.973, 7.246, 18.453], [1.996, 8.655, 18.48], [2.0, 9.995, 16.444], [7.986, 5.78, 20.406], [7.985, 7.244, 22.357], [2.043, 8.61, 22.341], [1.999, 10.031, 20.427], [4.051, 11.324, 16.435], [4.004, 1.514, 18.387], [5.994, 2.956, 18.417], [5.996, 4.321, 16.382], [3.996, 11.368, 20.384], [4.001, 1.513, 22.361], [6.036, 2.899, 22.379], [5.992, 4.364, 20.42], [4.047, 5.797, 16.465], [4.012, 7.241, 18.456], [5.993, 8.692, 18.496], [5.987, 9.969, 16.51], [4.004, 5.807, 20.453], [4.007, 7.24, 22.355], [5.953, 8.645, 22.384], [5.993, 10.045, 20.452], [7.95, 11.415, 24.278], [7.986, 1.525, 26.282], [2.006, 2.942, 26.327], [2.003, 4.38, 24.349], [7.994, 11.389, 28.269], [7.996, 1.575, 30.102], [2.008, 2.845, 30.257], [2.013, 4.365, 28.324], [0.001, 5.797, 24.322], [7.984, 7.227, 26.299], [1.994, 8.644, 26.378], [1.997, 10.026, 24.349], [7.992, 5.77, 28.255], [7.999, 7.325, 30.113], [2.065, 8.634, 30.245], [2.002, 10.046, 28.322], [4.042, 11.391, 24.343], [4.006, 1.523, 26.324], [5.992, 2.959, 26.362], [5.993, 4.373, 24.349], [4.0, 11.377, 28.295], [3.995, 1.411, 30.327], [5.99, 2.828, 30.331], [5.986, 4.36, 28.389], [4.0, 5.826, 24.271], [4.009, 7.24, 26.279], [6.003, 8.683, 26.319], [5.998, 10.025, 24.339], [4.004, 5.803, 28.258], [4.002, 7.284, 30.087], [5.942, 8.624, 30.194], [5.996, 10.051, 28.286]]}, "run_times": ["r²SCAN+rVV10 relaxation of a strained layer in VASP, 2 runs (32 atoms): 996 to 3,035 s each on 16 vCPUs (AMD EPYC).", "r²SCAN and HSE06 levels of a strained layer in VASP, 2 runs (32 atoms): 402 to 1,287 s each on 16 vCPUs (AMD EPYC).", "r²SCAN levels of a strained layer, without and with spin–orbit coupling, in VASP, 2 runs (32 atoms): 396 to 397 s each on 16 vCPUs (AMD EPYC).", "r²SCAN relaxation of the superlattice in VASP (128 atoms): 2,949 s on 60 vCPUs (AMD EPYC)."]}